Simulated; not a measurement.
{"formula": "Ag2MgF4", "space_group": "Cmmm", "property": "infrared spectrum", "method": {"name": "r²SCAN, from the harmonic vibrations at Γ and the Born charges", "program": "dft", "known_error": "In our tests of r²SCAN on 200 measured infrared and Raman lines of 41 crystals, half of the frequencies were within 1.6% and nine in ten within 7%, soft ones worst, but no intensity was compared with a measurement."}, "notes": ["By symmetry, the optical modes are 2Ag + 2B1g + B2g + B3g, seen in Raman spectra alone; 3B1u + 4B2u + 4B3u, seen in infrared spectra alone; and Au, seen in neither.", "Only a few kinds of bond are examined in naming a mode's motion, so it may also stretch others.", "The lines are at their harmonic, transverse frequencies. Stability away from Γ wasn't calculated. Intensities are areas, averaged over directions and for a mole of the formula as it's written. A relative one has the largest as 100, and is null where symmetry forbids the line. Brackets give the direction of the field that is absorbed. Only the main shares of the kinetic energy are given.", "The remaining notes are on the crystal's structure and ground state.", "r²SCAN puts Cu's and Ag's filled d levels too high, so such a compound's gap is typically 1 to 2 eV too narrow, and can close."], "caution": "Some of these results are doubtful; see the notes after them.", "structure": {"cell": {"a": 7.576, "b": 9.608, "c": 3.04}, "sites": [["Ag", "4e", 0.25, 0.25, 0], ["Mg", "2c", 0.5, 0, 0.5], ["F", "4g", 0.3277, 0, 0], ["F", "4j", 0, 0.2948, 0.5]], "relaxed_in": "r²SCAN", "starting_structure": "a calculated one, made by putting other elements into a structure from the Materials Project or the Crystallography Open Database and relaxing it with the learned potential PET-OMat"}, "values": {"infrared_active_lines": 11, "strongest_line_cm-1": 400, "its_intensity_km_per_mol": 249, "total_intensity_km_per_mol": 1400, "highest_polar_longitudinal_frequency_cm-1": 517, "lines": [{"frequency_cm-1": 45, "symmetry": "B3u (∥ a)", "relative_intensity": 0, "raman_active": false, "kinetic_energy": "Ag 79%"}, {"frequency_cm-1": 54, "symmetry": "Au", "relative_intensity": null, "raman_active": false, "kinetic_energy": "Ag 100%"}, {"frequency_cm-1": 78, "symmetry": "B2u (∥ b)", "relative_intensity": 4, "raman_active": false, "kinetic_energy": "Ag 73%, F 18%"}, {"frequency_cm-1": 88, "symmetry": "B1u (∥ c)", "relative_intensity": 18, "raman_active": false, "kinetic_energy": "F 47%, Ag 30%, Mg 23%"}, {"frequency_cm-1": 132, "symmetry": "B1g", "relative_intensity": null, "raman_active": true, "kinetic_energy": "F 100%"}, {"frequency_cm-1": 149, "symmetry": "B3g", "relative_intensity": null, "raman_active": true, "kinetic_energy": "F 100%"}, {"frequency_cm-1": 160, "symmetry": "B3u (∥ a)", "relative_intensity": 13, "raman_active": false, "kinetic_energy": "F 43%, Ag 43%"}, {"frequency_cm-1": 179, "symmetry": "B2u (∥ b)", "relative_intensity": 41, "raman_active": false, "kinetic_energy": "Ag 57%, F 37%"}, {"frequency_cm-1": 202, "symmetry": "B1u (∥ c)", "relative_intensity": 69, "raman_active": false, "kinetic_energy": "F 87%"}, {"frequency_cm-1": 260, "symmetry": "B3u (∥ a)", "relative_intensity": 86, "raman_active": false, "kinetic_energy": "F 91%"}, {"frequency_cm-1": 263, "symmetry": "B2g", "relative_intensity": null, "raman_active": true, "kinetic_energy": "F 100%", "motion": "stretches Mg–F"}, {"frequency_cm-1": 298, "symmetry": "Ag", "relative_intensity": null, "raman_active": true, "kinetic_energy": "F 100%", "motion": "stretches Mg–F"}, {"frequency_cm-1": 316, "symmetry": "B2u (∥ b)", "relative_intensity": 51, "raman_active": false, "kinetic_energy": "F 90%"}, {"frequency_cm-1": 353, "symmetry": "B1g", "relative_intensity": null, "raman_active": true, "kinetic_energy": "F 100%"}, {"frequency_cm-1": 392, "symmetry": "Ag", "relative_intensity": null, "raman_active": true, "kinetic_energy": "F 100%"}, {"frequency_cm-1": 400, "symmetry": "B1u (∥ c)", "relative_intensity": 100, "raman_active": false, "kinetic_energy": "Mg 58%, F 42%", "motion": "stretches Mg–F"}, {"frequency_cm-1": 424, "symmetry": "B3u (∥ a)", "relative_intensity": 85, "raman_active": false, "kinetic_energy": "Mg 69%, F 30%", "motion": "stretches Mg–F"}, {"frequency_cm-1": 455, "symmetry": "B2u (∥ b)", "relative_intensity": 97, "raman_active": false, "kinetic_energy": "Mg 67%, F 32%", "motion": "stretches Mg–F"}]}, "ground_state": {"method": "r²SCAN", "program": "dft", "energy_above_hull_meV_per_atom": 67, "magnetic_order": "none"}, "notes_on_the_results": {"notes": ["The second strongest line, at 455 cm⁻¹, is 97% as strong as the strongest, so a small error could make them change places.", "The Born charges, as means over directions and each element's atoms, are 1.33 for Ag, 1.92 for Mg and −1.15 for F. A line's dipole needn't follow from the mean Born charges, since their principal values run from 0.99 to 1.80 for Ag and from −1.48 to −0.87 for F.", "The remaining notes are on the crystal's structure and ground state.", "Another structure of this formula, one from Alexandria in space group I4/mmm, lies 30 meV per atom below the crystal."]}, "run_times": {"this_property": ["r²SCAN DFPT Γ-point phonons, permittivity and Born charges with their ground state (7 atoms, 144 k-points, further k-points of its own for the field's response): 26 s on 16 vCPUs (AMD EPYC)."]}}